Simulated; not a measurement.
{"formula": "Au(AsF6)2", "space_group": "P-1", "property": "relaxed structure and formation energy", "method": {"name": "r²SCAN+rVV10", "program": "dft", "known_error": "On crystals of molecules or chains in our tests, it missed measured formation enthalpies by 0.07 eV per atom and volumes by 3% on average; but in 131 F-rich crystals, r²SCAN+rVV10, mostly without a U, made every volume smaller than the measured one, by 6% on average. Its competing phases and elements may have used any of our builds. Put on one zero, their energies agreed within 0.13 meV per atom in nine of ten, but about one magnetic run in fifty ended in another state."}, "notes": ["The values with spin–orbit coupling rest on a further run, with no atom moved and the spins started along c. All the others leave it out.", "The hull is built from a list of measured and predicted phases of these elements, in the same method. Most of those were relaxed by a learned potential and then loosely by DFT, which in a few left the potential's cell as it was.", "In our tests the cohesive energies of 22 transition metals missed by 0.4 eV per atom on average, and a compound carries its elements' errors in proportion.", "A label such as F1 counts that element's sites, in the structure's order.", "The formation energy is relative to fcc Au, grey As and F₂ molecules.", "Our list of phases has no other structure of this formula, so none was compared.", "Its gap is called direct or indirect in the zone of the magnetic cell, which is twice as large as the crystal's primitive cell and folds its bands.", "Without a U, the gap in r²SCAN+rVV10 of a compound with moments on an open d shell can be several times too narrow.", "With spin–orbit coupling a gap in r²SCAN+rVV10 is usually too narrow, so it needn't be nearer the real one than the gap without.", "r²SCAN+rVV10 can choose the wrong magnetic order, or give one to a crystal that really has none."], "caution": "Some of these results are doubtful; see the notes after them.", "values": {"formation_energy_eV_per_atom": -2.027, "energy_above_hull_meV_per_atom": 0, "cohesive_energy_eV_per_atom": 3.4, "band_gap_eV": 1.58, "gap_is_direct": false, "least_direct_gap_eV": 1.61, "density_g_per_cm3": 4.9, "volume_Å3_per_atom": 12.98, "magnetic_order": "antiferromagnetic", "kind_of_order_is_decided_in_this_method": true, "net_moment_μB_per_formula_unit": 0.0, "formation_energy_with_spin_orbit_eV_per_atom": -2.025, "band_gap_with_spin_orbit_eV": 1.44, "dimensions_of_bonding": 1, "is_polar": false, "nearest_neighbours_Å": {"As–F": 1.69, "Au–F": 2.12}, "neighbours": {"Au": "6 F (2 at 2.12, 2 at 2.16 and 2 at 2.68 Å) [AuF₄ square, angles 85 to 95°; 2 more F at 2.98 Å]", "As": "6 F at 1.69 to 1.86 Å [AsF₆ octahedron, uneven bonds, angles 82 to 98°]", "F1, F2 and F4": "1 As at 1.69 to 1.71 Å", "F3 and F5": "1 As at 1.84 to 1.86 Å and 1 Au at 2.12 to 2.16 Å (As–F–Au 124 to 131°)", "F6": "1 As at 1.72 Å and 1 Au at 2.68 Å (As–F–Au 143°)"}, "lowest_mixture_of_other_formulas": [{"formula": "AsF5", "space_group": "P6_3/mmc", "share_of_atoms": 0.6, "formation_energy_eV_per_atom": -2.247, "structure_is_from": "the Materials Project"}, {"formula": "Au3(AsF6)2F6", "space_group": "P2_1/c", "share_of_atoms": 0.383, "formation_energy_eV_per_atom": -1.727, "structure_is_by_analogy": true}, {"formula": "Au", "share_of_atoms": 0.017}], "energy_above_that_mixture_meV_per_atom": -16}, "structure": {"cell": {"a": 5.063, "b": 5.093, "c": 8.303, "alpha": 76.29, "beta": 88.09, "gamma": 69.66}, "sites": [["Au", "1a", 0, 0, 0], ["As", "2i", 0.2457, 0.5325, 0.7307], ["F", "2i", 0.103, 0.2685, 0.2621], ["F", "2i", 0.1764, 0.2999, 0.6371], ["F", "2i", 0.2129, 0.2997, 0.9349], ["F", "2i", 0.2948, 0.7603, 0.5586], ["F", "2i", 0.3173, 0.744, 0.8645], ["F", "2i", 0.4003, 0.6683, 0.2375]], "relaxed_in": "r²SCAN+rVV10", "before_relaxation": {"source": "a guess, made by putting other elements into another crystal's structure, and relaxing or resizing it with learned potentials", "space_group": "P-1", "cell": {"a": 5.25, "b": 5.271, "c": 8.683, "alpha": 76.47, "beta": 85.84, "gamma": 66.81}, "sites": [["Au", "1a", 0, 0, 0], ["As", "2i", 0.245, 0.5052, 0.7395], ["F", "2i", 0.1029, 0.3172, 0.2387], ["F", "2i", 0.1953, 0.2855, 0.6408], ["F", "2i", 0.2371, 0.2526, 0.9303], ["F", "2i", 0.2693, 0.7502, 0.5813], ["F", "2i", 0.2975, 0.7047, 0.8763], ["F", "2i", 0.402, 0.681, 0.2417]]}}, "notes_on_the_results": {"notes": ["DFT reaches this structure both by itself and after a learned potential has taken the relaxation's first steps. No distortion of lower symmetry was looked for, except any that an order of spins or orbitals brings, so the crystal may be unstable against one.", "The lowest orders that were compared lie within 1 meV per magnetic atom of each other, so in this method the crystal would order only below about 10 K, if at all, unless other pairs of spins couple more strongly.", "Through its 6 F, Au shares corners with 6 As. Through its 6 F, As shares corners with 3 Au.", "The strongest bonds, judged by their lengths, form chains, and the shortest contact between those is Au–F at 2.68 Å.", "Its band edges weren't searched for again with spin–orbit coupling, so its gap with that may be too wide."]}, "run_times": {"relaxation_and_ground_state": ["The learned potential PET-MAD, first guess at the structure, which DFT may not use (15 atoms): 22 s on 4 vCPUs (AMD EPYC).", "r²SCAN+rVV10 single point, 12 runs (spin-polarised): from 6 s (15 atoms, 48 k-points) to 14 s (30 atoms, 32 k-points, light settings) on 16 vCPUs (AMD EPYC), summing to 1.8 min.", "r²SCAN+rVV10 single point (15 atoms, 48 k-points, light settings): 9 s on 4 vCPUs (AMD EPYC).", "r²SCAN+rVV10 relaxation, 5 runs (spin-polarised): from 15 s (15 atoms, 32 k-points, 8 steps) to 43 s (30 atoms, 112 k-points, 2 steps) on 16 vCPUs (AMD EPYC), summing to 2.2 min.", "r²SCAN+rVV10 single point with band energies, 3 runs (30 atoms, spin-polarised): from 16 s (18 k-points, bands at 12 k-points) to 78 s (112 k-points, bands at 126 k-points) on 16 vCPUs (AMD EPYC), summing to 2.5 min.", "r²SCAN+rVV10+SOC single point with band energies (30 atoms, 18 k-points, bands at 12 k-points): 2.6 min on 16 vCPUs (AMD EPYC).", "Together these used 2.4 vCPU-hours."]}}